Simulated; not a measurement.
{"formula": "Tb3Si2S8I", "space_group": "C2/c", "property": "surface energy and band edges", "of": {"face": "(0 0 1)", "termination": "Si, with S at 0.08 Å beneath it as cut"}, "method": {"name": "r²SCAN on a slab, with HSE06 for the band edges that are marked so", "program": "our DFT code", "known_error": "In our tests on ten faces, ionisation energies were on average 0.4 eV off in HSE06 and 0.8 in r²SCAN, and up to 1.1 and 1.7 too low (MgO), and seven faces' affinities 0.3 and 0.4 eV off on average, and up to 0.9 and 1.2; the surface energy is untested."}, "notes": ["The cut breaks 6.6 Tb–S (2.94 to 3.05 Å) and 3.3 Si–S (2.11 Å) bonds per nm², for the two new faces together.", "The band edges leave out the 4f levels of Tb, which may really lie in the gap and set the ionisation energy or the affinity.", "The slab is bare and stoichiometric. A learned potential (PET-OMat) chose its cut and starting positions, from which r²SCAN relaxed it, with its middle held. A reconstruction may have been missed.", "The remaining notes are on the crystal's structure and ground state.", "Tb is calculated as trivalent, with its 4f electrons held in the core, so their moment and levels are left out. Its PAW file is pslibrary's, regenerated with an added f projector that was set by agreement with VASP.", "The gap in r²SCAN is usually too narrow, but the 4f levels that are left out, above all Pr's and Tb's, can really lie inside a wide gap, and make the real one narrower still.", "With spin–orbit coupling a gap in r²SCAN is usually too narrow, so it needn't be nearer the real one than the gap without.", "The ground state's values with spin–orbit coupling are our DFT code's without it, plus the changes that VASP finds in r²SCAN, since our DFT code can't add it with our PAW files that hold 4f electrons in the core."], "caution": "Some of these results are doubtful; see the notes after them.", "structure": {"cell": {"a": 15.743, "b": 7.649, "c": 10.665, "beta": 99.41}, "sites": [["Tb", "4e", 0, 0.1143, 0.25], ["Tb", "8f", 0.2014, 0.3745, 0.6802], ["Si", "8f", 0.158, 0.0383, 0.0241], ["S", "8f", 0.0682, 0.1641, 0.5319], ["S", "8f", 0.1432, 0.2514, 0.1442], ["S", "8f", 0.147, 0.0982, 0.829], ["S", "8f", 0.2178, 0.4332, 0.4131], ["I", "4e", 0, 0.5199, 0.25]], "relaxed_in": "r²SCAN", "starting_structure": "a measured one from the Crystallography Open Database", "slab": {"atoms": 56, "thickness_A": 21.0, "surface_cell": {"a": 7.65, "b": 8.75, "gamma": 115.9}}}, "values": {"surface_energy_J_per_m2": 0.55, "ionisation_energy_eV": 6.79, "electron_affinity_eV": 3.94, "ionisation_energy_hse06_eV": 7.15, "electron_affinity_hse06_eV": 3.76, "gap_at_face_eV": 2.85, "tensile_surface_stress_averaged_over_directions_N_per_m": 0.6, "outer_atoms_move_out_from_slab_middle_A": {"Si": -0.1}}, "ground_state": {"method": "r²SCAN", "program": "our DFT code", "energy_above_hull_meV_per_atom": 13, "magnetic_order_without_4f_moments": "none"}, "notes_on_the_results": {"notes": ["Relaxing moves S atoms by up to 1.4 Å, so the values are of a face that has rearranged, and may no longer end as it was cut.", "The values leave out spin–orbit coupling, which takes the crystal's gap from 2.85 to 2.75 eV, and can move both band edges.", "The remaining notes are on the crystal's structure and ground state.", "The ground state's band edges weren't searched for again with spin–orbit coupling, so its gap with that may be too wide."]}, "run_times": {"this_property": ["The learned potential PET-OMat, first guess at the structure, which DFT may not use (28 atoms): 16 s on 4 vCPUs (AMD EPYC).", "The learned potential PET-OMat, screening and relaxations of candidate slabs, 3 runs (at most 128 atoms): from 74 s (1 face) to 10 min (14 faces) on 16 vCPUs (AMD EPYC), summing to 14 min.", "Our DFT code, r²SCAN relaxation in a fixed cell, 6 runs (cell with vacuum): from 44 s (28 atoms, 6 k-points, 6 steps) to 2.0 min (84 atoms, 4 k-points, 7 steps) on 16 vCPUs, summing to 6.5 min.", "Our DFT code, r²SCAN single point, 8 runs (cell with vacuum): from 16 s (56 atoms, 2 k-points) to 77 s (84 atoms, 6 k-points) on 16 vCPUs, summing to 4.6 min.", "Our DFT code, r²SCAN single point, 4 runs (28 atoms): from 32 s (4 k-points, cell with vacuum) to 62 s (24 k-points) on 4 vCPUs (Intel Xeon), summing to 3.5 min.", "Our DFT code, r²SCAN single point with band energies, 3 runs (cell with vacuum): from 47 s (56 atoms, 9 k-points, bands at 20 k-points) to 3.2 min (84 atoms, 6 k-points, bands at 17 k-points) on 16 vCPUs (Intel Xeon), summing to 6.2 min.", "Our DFT code, r²SCAN single point with band energies, 2 runs (28 atoms, bands at 1 k-point): 28 s (15 k-points) and 37 s (18 k-points) on 4 vCPUs (Intel Xeon).", "Our DFT code, HSE06 single point with band energies (28 atoms, 18 k-points, bands at 3 k-points): 3.3 min on 32 vCPUs (Intel Xeon).", "Our DFT code, HSE06 single point, 2 runs (cell with vacuum): 4.5 min (28 atoms, 4 k-points) and 7.7 min (56 atoms, 2 k-points) on 16 vCPUs (Intel Xeon).", "Our DFT code, HSE06 single point (56 atoms, 4 k-points, cell with vacuum): 53 min on 32 vCPUs (Intel Xeon).", "Together these used 42 vCPU-hours.", "These runs were for 3 cuts of its faces together."]}}